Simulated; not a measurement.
{"formula": "Hf4ZnC2P", "space_group": "P-6m2", "property": "Bader charges", "method": {"name": "r²SCAN, with Bader's analysis of the density", "program": "our DFT code", "known_error": "In our tests on over 100 crystals, our DFT code's and VASP's mean charges of an element differed by 0.01 e in the median, and by about 0.3 e at most, in perchlorates, where our DFT code's match a calculation with all the electrons."}, "notes": ["Sites are numbered by element in the order of the structure's list, and are given only where an element's atoms differ by 0.05 e or more.", "A Bader charge is not an oxidation state: in a salt it's usually smaller, and in an alloy it also counts how the atoms share the space.", "Our own script averages the atoms' charges, and gives any maximum of the density on a bond between two like atoms of a non-metal or metalloid to those atoms.", "Electrons between the atoms, as in an electride, count as an atom's unless the density has a maximum there.", "The values leave out spin–orbit coupling."], "values": {"mean_charges_e": {"Hf": 1.78, "Zn": -1.1, "C": -2.22, "P": -1.59}, "charges_of_unlike_sites_e": {"Hf1": 1.88, "Hf2": 1.69}, "mean_basin_volumes_Å3": {"Hf": 13.1, "Zn": 23.9, "C": 14.4, "P": 20.6}}, "structure": {"cell": {"a": 3.344, "c": 13.006}, "sites": [["Hf", "2g", 0, 0, 0.3638], ["Hf", "2h", "1/3", "2/3", 0.1705], ["Zn", "1a", 0, 0, 0], ["C", "2i", "2/3", "1/3", 0.2657], ["P", "1d", "1/3", "2/3", 0.5]], "relaxed_in": "r²SCAN", "starting_structure": "a calculated one from the Open Quantum Materials Database"}, "ground_state": {"method": "r²SCAN", "program": "our DFT code", "energy_above_hull_meV_per_atom": 98, "magnetic_order": "none"}, "run_times": {"this_property": ["Our DFT code, r²SCAN single point with Bader charges (8 atoms, 900 k-points): 42 s on 4 vCPUs (AMD EPYC)."]}}